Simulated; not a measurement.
{"formula": "MgCdZn2Te4", "space_group": "I-42m", "property": "Bader charges", "method": {"name": "r²SCAN+rVV10, with Bader's analysis of the density", "program": "our DFT code", "known_error": "In our tests on over 100 crystals, our DFT code's and VASP's mean charges of an element differed by 0.01 e in the median, and by about 0.3 e at most, in perchlorates, where our DFT code's match a calculation with all the electrons."}, "notes": ["A Bader charge is not an oxidation state: in a salt it's usually smaller, and in an alloy it also counts how the atoms share the space.", "Our own script averages the atoms' charges, and gives any maximum of the density on a bond between two like atoms of a non-metal or metalloid to those atoms.", "The values leave out spin–orbit coupling.", "The remaining notes are on the crystal's structure and ground state.", "The gap in r²SCAN+rVV10 is typically 20 to 30% too narrow, by our tests.", "With spin–orbit coupling a gap in r²SCAN+rVV10 is usually too narrow, so it needn't be nearer the real one than the gap without."], "structure": {"cell": {"a": 6.248, "c": 12.686}, "sites": [["Mg", "2a", 0, 0, 0], ["Cd", "2b", 0, 0, 0.5], ["Zn", "4d", 0, 0.5, 0.25], ["Te", "8i", 0.2469, 0.2469, 0.134]], "relaxed_in": "r²SCAN+rVV10", "starting_structure": "a calculated one from the Alexandria database"}, "values": {"mean_charges_e": {"Mg": 1.6, "Cd": 0.59, "Zn": 0.62, "Te": -0.86}, "mean_basin_volumes_Å3": {"Mg": 7.5, "Cd": 24.1, "Zn": 17.2, "Te": 45.4}}, "ground_state": {"method": "r²SCAN+rVV10", "program": "our DFT code", "energy_above_hull_meV_per_atom": 17, "magnetic_order": "none"}, "run_times": {"this_property": ["Our DFT code, r²SCAN+rVV10 single point with Bader charges (8 atoms, 147 k-points): 20 s on 4 vCPUs (AMD EPYC)."]}}